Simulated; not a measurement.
{"formula": "C9H16O3", "space_group": "P2_1", "property": "electric field gradients and quadrupole couplings", "method": {"name": "r²SCAN+rVV10", "program": "dft", "known_error": "In our tests on 74 crystals, 83 quadrupole couplings of various elements lay typically 10% from the measured ones, and within 25% four times in five, though small ones can be far off."}, "notes": ["The gradients are for atoms at rest. Vzz is the tensor's principal value of largest size. A coupling is the size of eQVzz/h, for the isotope's tabulated quadrupole moment Q (Stone, IAEA, INDC(NDS)-0833, 2021). A site's number counts its element's sites in the structure's order.", "Our tests had no ²H. Where water or a CH₃, NH₃ or NH₄ group turns, a measured coupling is an average, and can be far smaller.", "The remaining notes are on the crystal's structure and ground state.", "In a crystal of molecules, the gap in r²SCAN+rVV10 was typically 35 to 45% narrower than by G₀W₀ in our tests."], "caution": "Some of these results are doubtful; see the notes after them.", "values": {"sites": {"C1": {"Vzz_1e21_V_per_m2": -0.98, "asymmetry": 0.21}, "C2": {"Vzz_1e21_V_per_m2": 0.54, "asymmetry": 0.37}, "C3": {"Vzz_1e21_V_per_m2": 0.89, "asymmetry": 0.96}, "C4": {"Vzz_1e21_V_per_m2": 3.16, "asymmetry": 0.34}, "C5": {"Vzz_1e21_V_per_m2": 5.09, "asymmetry": 0.08}, "C6": {"Vzz_1e21_V_per_m2": 3.84, "asymmetry": 0.99}, "C7": {"Vzz_1e21_V_per_m2": 0.8, "asymmetry": 0.27}, "C8": {"Vzz_1e21_V_per_m2": 0.52, "asymmetry": 0.7}, "C9": {"Vzz_1e21_V_per_m2": 0.69, "asymmetry": 0.03}, "H1": {"Vzz_1e21_V_per_m2": 2.62, "asymmetry": 0.04, "isotope": "2H", "quadrupole_coupling_size_MHz": 0.181, "highest_NQR_line_MHz": 0.137}, "H2": {"Vzz_1e21_V_per_m2": 2.82, "asymmetry": 0.02, "isotope": "2H", "quadrupole_coupling_size_MHz": 0.195, "highest_NQR_line_MHz": 0.147}, "H3": {"Vzz_1e21_V_per_m2": 2.75, "asymmetry": 0.03, "isotope": "2H", "quadrupole_coupling_size_MHz": 0.19, "highest_NQR_line_MHz": 0.144}, "H4": {"Vzz_1e21_V_per_m2": 2.83, "asymmetry": 0.03, "isotope": "2H", "quadrupole_coupling_size_MHz": 0.195, "highest_NQR_line_MHz": 0.148}, "H5": {"Vzz_1e21_V_per_m2": 2.61, "asymmetry": 0.05, "isotope": "2H", "quadrupole_coupling_size_MHz": 0.18, "highest_NQR_line_MHz": 0.138}, "H6": {"Vzz_1e21_V_per_m2": 2.78, "asymmetry": 0.03, "isotope": "2H", "quadrupole_coupling_size_MHz": 0.192, "highest_NQR_line_MHz": 0.146}, "H7": {"Vzz_1e21_V_per_m2": 2.84, "asymmetry": 0.02, "isotope": "2H", "quadrupole_coupling_size_MHz": 0.197, "highest_NQR_line_MHz": 0.148}, "H8": {"Vzz_1e21_V_per_m2": 2.83, "asymmetry": 0.03, "isotope": "2H", "quadrupole_coupling_size_MHz": 0.195, "highest_NQR_line_MHz": 0.148}, "H9": {"Vzz_1e21_V_per_m2": 2.71, "asymmetry": 0.02, "isotope": "2H", "quadrupole_coupling_size_MHz": 0.187, "highest_NQR_line_MHz": 0.141}, "H10": {"Vzz_1e21_V_per_m2": 2.84, "asymmetry": 0.02, "isotope": "2H", "quadrupole_coupling_size_MHz": 0.196, "highest_NQR_line_MHz": 0.148}, "H11": {"Vzz_1e21_V_per_m2": 2.59, "asymmetry": 0.06, "isotope": "2H", "quadrupole_coupling_size_MHz": 0.179, "highest_NQR_line_MHz": 0.137}, "H12": {"Vzz_1e21_V_per_m2": 2.75, "asymmetry": 0.03, "isotope": "2H", "quadrupole_coupling_size_MHz": 0.19, "highest_NQR_line_MHz": 0.144}, "H13": {"Vzz_1e21_V_per_m2": 2.81, "asymmetry": 0.02, "isotope": "2H", "quadrupole_coupling_size_MHz": 0.194, "highest_NQR_line_MHz": 0.146}, "H14": {"Vzz_1e21_V_per_m2": 2.82, "asymmetry": 0.03, "isotope": "2H", "quadrupole_coupling_size_MHz": 0.195, "highest_NQR_line_MHz": 0.148}, "H15": {"Vzz_1e21_V_per_m2": 3.59, "asymmetry": 0.15, "isotope": "2H", "quadrupole_coupling_size_MHz": 0.248, "highest_NQR_line_MHz": 0.196}, "H16": {"Vzz_1e21_V_per_m2": 2.76, "asymmetry": 0.03, "isotope": "2H", "quadrupole_coupling_size_MHz": 0.19, "highest_NQR_line_MHz": 0.144}, "O1": {"Vzz_1e21_V_per_m2": 14.3, "asymmetry": 0.39, "Vzz_axis": "at 32° to its shortest bond (to C)", "isotope": "17O", "quadrupole_coupling_size_MHz": 8.85, "highest_NQR_line_MHz": 2.58}, "O2": {"Vzz_1e21_V_per_m2": -16.6, "asymmetry": 0.95, "Vzz_axis": "at 89° to the line to its nearest atom, an H", "isotope": "17O", "quadrupole_coupling_size_MHz": 10.3, "highest_NQR_line_MHz": 2.74}, "O3": {"Vzz_1e21_V_per_m2": -14.2, "asymmetry": 0.15, "Vzz_axis": "at 89° to its shortest bond (to C)", "isotope": "17O", "quadrupole_coupling_size_MHz": 8.77, "highest_NQR_line_MHz": 2.62}}}, "structure": {"cell": {"a": 4.633, "b": 11.45, "c": 8.56, "beta": 101.23}, "sites": [["C", "2a", 0.0754, 0, 0.163], ["C", "2a", 0.0789, 0.4388, 0.7182], ["C", "2a", 0.0701, 0.6032, 0.1035], ["C", "2a", 0.0956, 0.4892, 0.012], ["C", "2a", 0.1509, 0.128, 0.2031], ["C", "2a", 0.2089, 0.6948, 0.0162], ["C", "2a", 0.211, 0.5974, 0.2784], ["C", "2a", 0.2422, 0.1578, 0.3776], ["C", "2a", 0.3535, 0.2827, 0.4047], ["H", "2a", 0.0013, 0.4182, 0.0717], ["H", "2a", 0.067, 0.9321, 0.3981], ["H", "2a", 0.0572, 0.1427, 0.4374], ["H", "2a", 0.0944, 0.534, 0.3386], ["H", "2a", 0.1646, 0.123, 0.9096], ["H", "2a", 0.1444, 0.3504, 0.7576], ["H", "2a", 0.1815, 0.3445, 0.3541], ["H", "2a", 0.2015, 0.6822, 0.3351], ["H", "2a", 0.2867, 0.957, 0.1671], ["H", "2a", 0.2774, 0.485, 0.7027], ["H", "2a", 0.3271, 0.155, 0.1423], ["H", "2a", 0.4147, 0.096, 0.4293], ["H", "2a", 0.4195, 0.3017, 0.5316], ["H", "2a", 0.4409, 0.571, 0.2937], ["H", "2a", 0.4427, 0.3908, -0.0019], ["H", "2a", 0.542, 0.2979, 0.3476], ["O", "2a", 0.1032, 0.7028, 0.86], ["O", "2a", 0.4026, 0.4713, 0.0241], ["O", "2a", 0.4151, 0.7568, 0.0762]], "relaxed_in": "r²SCAN+rVV10", "starting_structure": "a measured one from the Crystallography Open Database"}, "ground_state": {"method": "r²SCAN+rVV10", "program": "dft", "energy_above_hull_meV_per_atom": 113, "magnetic_order": "none"}, "notes_on_the_results": {"notes": ["By Löwdin's projections, O1's p orbital along the axis of Vzz holds 1.28 electrons, and the two across it 1.70 each on average; O2's p orbital along the axis of Vzz holds 1.92 electrons, and the two across it 1.50 each on average; O3's p orbital along the axis of Vzz holds 1.81 electrons, and the two across it 1.48 each on average. These counts move charge from anions to cations, so they compare only between sites with like neighbours, and to about 0.03 electron. In our tests such counts followed large changes of a gradient, but not always those of about 10%.", "Where the asymmetry is near 1, Vzz's sign and axis say little.", "The remaining notes are on the crystal's structure and ground state.", "Its volume ends 6% smaller than in the measured structure from which it began. The calculation leaves out thermal and zero-point expansion."]}, "run_times": {"this_property": ["r²SCAN+rVV10 single point with electric field gradients (56 atoms, 108 k-points): 24 s on 16 vCPUs (AMD EPYC).", "r²SCAN+rVV10 single point (56 atoms, 108 k-points): 38 s on 16 vCPUs (AMD EPYC).", "Together these used 17 vCPU-minutes."]}}